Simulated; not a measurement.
{"formula": "Cr14VS20", "space_group": "C2/m", "property": "band gap", "method": {"name": "HSE06, without phonons or spin–orbit coupling", "program": "dft", "known_error": "In our tests HSE06 left no gap in two magnets that are measured to have one of about 1 eV or more."}, "notes": ["The calculation keeps the crystal's symmetry, so it could miss a gap that needs orbitals or charges to order, or atoms to pair.", "The remaining notes are on the crystal's structure and ground state.", "Without a U, r²SCAN can turn an insulating sulfide or selenide with moments into a metal, as r²SCAN did GaV₄S₈ in our tests, though most such metals had no gap in HSE06 either.", "r²SCAN can give a metal moments that are too large, or that the real one lacks, and can choose the wrong order.", "r²SCAN's large moments on Cr made several metals' volumes over 5% too large in our tests."], "caution": "Some of these results are doubtful; see the notes after them.", "structure": {"cell": {"a": 12.674, "b": 3.474, "c": 26.637, "beta": 91.76}, "sites": [["Cr", "4i", 0.0018, 0, 0.2558], ["Cr", "4i", 0.1973, 0, 0.5442], ["Cr", "4i", 0.2012, 0, 0.8001], ["Cr", "4i", 0.201, 0, 0.0554], ["Cr", "4i", 0.3964, 0, 0.3441], ["Cr", "4i", 0.4004, 0, 0.6], ["Cr", "4i", 0.4042, 0, 0.8558], ["V", "2a", 0, 0, 0], ["S", "4i", 0.0313, 0, 0.0916], ["S", "4i", 0.0416, 0, 0.5961], ["S", "4i", 0.1576, 0, 0.2039], ["S", "4i", 0.1678, 0, 0.7088], ["S", "4i", 0.2407, 0, 0.396], ["S", "4i", 0.2352, 0, 0.8913], ["S", "4i", 0.3585, 0, 0.0047], ["S", "4i", 0.3669, 0, 0.5088], ["S", "4i", 0.434, 0, 0.6912], ["S", "4i", 0.4399, 0, 0.1961]], "relaxed_in": "r²SCAN", "starting_structure": "a calculated one from the Materials Project"}, "values": {"band_gap_eV": 0.0}, "ground_state": {"method": "r²SCAN", "program": "dft", "energy_above_hull_meV_per_atom": 3, "band_gap_eV": 0.0, "magnetic_order": "antiferromagnetic", "kind_of_order_is_decided_in_this_method": false}, "notes_on_the_results": {"notes": ["HSE06's state is the lower of two that were found with the d or f orbitals filled differently, by 2 meV per atom.", "The remaining notes are on the crystal's structure and ground state.", "The magnetic order is undecided, since the lowest states are too close to rank with confidence."]}, "run_times": {"this_property": ["HSE06 single point with band energies, 2 runs (70 atoms, 12 k-points, bands at 3 k-points, spin-polarised): 6.9 to 7.8 min each on 32 vCPUs (Intel Xeon).", "PBEsol+U single point, 2 runs (70 atoms, 12 k-points, spin-polarised): 2.1 to 4.4 min each on 16 vCPUs (Intel Xeon).", "PBEsol+U search for the lowest filling of the orbitals (70 atoms, 12 k-points, spin-polarised, light settings): 11 min on 32 vCPUs (Intel Xeon).", "PBEsol+U single point, 4 runs (70 atoms, 12 k-points, spin-polarised): 2.8 to 13 min each on 16 vCPUs (Intel Xeon), summing to 26 min.", "Together these used 23 vCPU-hours."]}}